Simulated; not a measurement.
{"formula": "TiAgAuIn", "space_group": "I-4m2", "property": "magnetic ground state among collinear orders", "method": {"name": "r²SCAN", "program": "dft", "known_error": "On metals with no moment on V to Ni or in an f shell in our tests, it told rightly whether a magnet has a net moment or is an antiferromagnet in 4 of 7, gave moments to 7 of 18 that have no magnetic order, and made weak magnets' moments several times too large. Its competing phases and elements may have used any of our builds. Put on one zero, their energies agreed within 0.13 meV per atom in nine of ten, but about one magnetic run in fifty ended in another state."}, "notes": ["The moments are spins alone, and a site's is that within a sphere whose radius is about 0.4 of its atom's shortest bond.", "The values with spin–orbit coupling rest on a further run, with no atom moved and the spins started along c. All the others leave it out."], "caution": "Some of these results are doubtful; see the notes after them.", "structure": {"cell": {"a": 4.569, "c": 6.923}, "sites": [["Ti", "2a", 0, 0, 0], ["Ag", "2c", 0, 0.5, 0.25], ["Au", "2d", 0, 0.5, 0.75], ["In", "2b", 0, 0, 0.5]], "relaxed_in": "r²SCAN", "starting_structure": "a calculated one from the Open Quantum Materials Database"}, "values": {"magnetic_order": "antiferromagnetic", "kind_of_order_is_decided_in_this_method": true, "net_moment_μB_per_formula_unit": 0.0, "site_moments_μB": {"Ti": [0.8, -0.8]}, "with_spin_orbit": {"sizes_of_spin_moments_μB": {"Ti": 0.76}}, "without_it_on_the_same_k_points": {"sizes_of_spin_moments_μB": {"Ti": 0.79}}, "list_of_orders": [{"order": "the ground state's order (spins opposed in 2/3 of the Ti–Ti pairs at 4.66 Å)", "energy_meV_per_magnetic_atom": -25}, {"order": "spins opposed in half of the Ti–Ti pairs at 4.66 Å", "energy_meV_per_magnetic_atom": -22}, {"order": "no moments", "energy_meV_per_magnetic_atom": 0}]}, "ground_state": {"method": "r²SCAN", "program": "dft", "energy_above_hull_meV_per_atom": 93}, "notes_on_the_results": {"notes": ["By their coarse meshes of k-points, the list's energies can be several meV off.", "The crystal's relaxation began in space group F-43m with 4 atoms in the primitive cell, and didn't keep that symmetry.", "Spins are parallel out to 4.57 Å, and opposed in all of the Ti–Ti pairs at 4.73 Å and in none at 6.46 Å. The spins form alternating (001) layers, 3.5 Å apart. In the usual cubic axes of the undistorted crystal, they are (100) layers. Only some starts reach its moments, and DFT often gives such a metal moments that the real one lacks, so this one's may not be real.", "This is the lowest state found from six collinear starts. The list's distances and energies, per Ti, are from rougher runs with fewer k-points, on the structure relaxed from parallel spins. With the two compared states relaxed and with the full k-points, this state lies 29 meV per Ti below the state without moments."]}}